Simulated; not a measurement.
{"formula": "La3(TeO6)(BO3)", "space_group": "P6_3", "property": "Pockels effect", "method": {"name": "r²SCAN perturbation theory for χ⁽²⁾, the Raman tensors, the Born charges and the vibrations at Γ, in a clamped cell at 0 K and at low optical frequency", "program": "The DFT code, with our own scripts for combining those by Veithen, Gonze and Ghosez's formula", "known_error": "In our tests on ten bulk crystals with gaps over 1.5 eV in r²SCAN, a main entry was typically 16% from the measured one and 0.6 to 1.3 times it, but three or four times off against films of AlN and GaN, and other entries were rougher."}, "notes": ["r is in Voigt's notation, with x along a and z along c. Symmetry gives the entries that aren't listed, and all change sign in the inverted crystal.", "Each largest value is over all polarisations of the light and directions of the field. The field's sense, which isn't given, is the one that makes r positive, and its parts' signs follow that.", "A field E changes the refractive index n by −n³rE/2.", "The values leave out spin–orbit coupling.", "The remaining notes are on the crystal's structure and ground state.", "The gap in r²SCAN is typically 20 to 30% too narrow, by our tests."], "values": {"largest_r_pm_per_V": 0.76, "largest_n3r_pm_per_V": 5.58, "largest_n3r_over_the_permittivity_along_the_field_pm_per_V": 0.41, "of_the_largest_r": {"light_polarised": "at θ = 53° from z, at any φ", "field": "at θ = 50° from z and at the light's φ plus 22°", "electrons_part_pm_per_V": 0.09, "ions_part_pm_per_V": 0.66, "clamped_permittivity_along_the_field": 13.7, "vibrations_that_give_most": [{"frequency_cm-1": 154, "part_pm_per_V": 0.5, "kinetic_energy": "42% on La, 40% on O and 18% on Te"}, {"frequency_cm-1": 142, "part_pm_per_V": 0.44, "kinetic_energy": "51% on O, 24% on La and 23% on Te"}, {"frequency_cm-1": 197, "part_pm_per_V": -0.27, "kinetic_energy": "69% on O and 17% on La"}]}, "r_pm_per_V": {"r13": -0.64, "r51": -0.56, "r41": 0.23, "r33": -0.22}, "electrons_parts_pm_per_V": {"r13": -0.09, "r51": -0.09, "r41": 0.0, "r33": 0.03}, "ions_parts_pm_per_V": {"r13": -0.54, "r51": -0.46, "r41": 0.23, "r33": -0.26}, "refractive_indices_for_light_polarised": {"across c": 1.952, "along c": 1.941}}, "structure": {"cell": {"a": 8.929, "c": 5.685}, "sites": [["La", "6c", 0.0729, 0.3523, 0], ["B", "2a", 0, 0, 0.334], ["Te", "2b", "1/3", "2/3", 0.4588], ["O", "6c", 0.0393, 0.1697, 0.3414], ["O", "6c", 0.1365, 0.605, 0.25], ["O", "6c", 0.2236, 0.7579, 0.6541]], "relaxed_in": "r²SCAN", "starting_structure": "a guess, made by putting other elements into another crystal's structure, and relaxing or resizing it with learned potentials"}, "ground_state": {"method": "r²SCAN", "program": "dft", "energy_above_hull_meV_per_atom": 0, "magnetic_order": "none"}, "notes_on_the_results": {"notes": ["The electrons' response keeps r²SCAN's own gap, which is about 4.3 eV on its k-mesh, though a mesh can miss the band edges. The cell is clamped, as above its acoustic resonances, so the part that a piezoelectric strain adds is left out.", "The product n³r is largest for about the same light and field as r.", "The ratio of n³r to the clamped permittivity along the field is largest for about the same light and field as r."]}, "run_times": {"this_property": ["r²SCAN DFPT Raman tensors and χ⁽²⁾ with their ground state (28 atoms, 12 k-points, further k-points of its own for the field's response): 97 s on 16 vCPUs (AMD EPYC).", "r²SCAN DFPT Γ-point phonons, permittivity and Born charges with their ground state (28 atoms, 36 k-points, further k-points of its own for the field's response): 86 s on 16 vCPUs (AMD EPYC).", "Together these used 49 vCPU-minutes."]}}